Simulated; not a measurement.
{"kind": "a ferroelectric domain wall's energy and its barrier to moving", "material": "ZrO₂", "phase": "the polar orthorhombic phase (Pca2₁), with its long axis a, its polar and spacer layers of oxygen stacked along b, and its polar axis c. Its non-polar parent is taken as the cubic fluorite", "condition": "on its own relaxed lattice", "wall": "180° wall on (010), with the tetragonal pattern reversed and the polar layers in register, which is locally Pbca", "domains": "B is A under the operation (a,b,−c) about a cation's site of the cubic fluorite. The tetragonal pattern is the oxygen columns' alternating shift along a.", "route": "As the wall moves, each oxygen stays within its own tetrahedron of cations. A layer at the wall can shear into the monoclinic phase, which may be lower, and isn't counted as a form of this wall.", "method": "Plane-wave PAW DFT at 0 K, with no applied field and no zero-point energy, in our DFT code, whose builds are named with the runs below. The main method is r²SCAN+rVV10, on whose forces the structures were relaxed. The periodic cell has 132 sites and two walls, and is 56 Å long. Its first two vectors are the single domain's, and its third was free. The two domains were joined at a plane and relaxed, from 1 start. The learned potential PET-MAD then relaxed 15 shaken or shifted copies of one wall, and found no other low form that passed our tests, which bar a sheared one. The step is a climbing elastic band of 11 images, on which one wall moves by 5.06 Å to its next like place, everywhere at once. PET-MAD relaxed 4 starting paths, and DFT 2 of them, with steps that the potential proposed. The barrier counts from the wall's own form, and a band can pass a monoclinic layer that lies lower than its images show. For those starts and steps, a rough term for long-range electric fields was added to the potential. All that was done again in r²SCAN and PBEsol, each from its own relaxed crystal. The values in LDA and HSE06 are single points on the main method's structures, stretched to each one's own lattice, which tend to agree better than separate relaxations would. VASP 6.6.1 repeated the main method's points, with its own PAW potentials at 600 eV. Our DFT code's energies are on a 4×4×1 k-mesh through Γ, where the relaxations had it shifted, at a cutoff of 540 eV (510 in HSE06). Its search for lower electronic states was on for each of those points, which were closed shells, without spin. A real wall moves far more easily, by small nuclei and with the help of heat.", "numerical_checks": "In a few early wurtzites and PbTiO₃, VASP's wall energies and barriers on the same structures lay within 3% of these. In 19 walls a search three times as wide changed no energy by over 0.1%, and lowered no barrier by over 3.4 mJ/m² (7%). In short cells of 17 wurtzites and PbTiO₃ the RPA's wall energies lay 3 to 14% over r²SCAN's, and its barriers within 9%. In AgI, CuI and CuBr its energies were 25 to 290% higher, and its barriers up to 41%. In nine fluorites its energies lay within 3%, but for the Pbca wall's, which were about 10 mJ/m² (35 to 71%) lower, and its barriers were up to 54% higher. In longer cells GaN's values moved by under 1%, and the energy and barrier of PbTiO₃'s 90° wall by 1.5 and 11%.", "series": ["Domain walls in ZrO₂, on its own relaxed lattice, changing the wall", "The 180° wall on (010), with the tetragonal pattern reversed and the polar layers in register, which is locally Pbca, moving so that each oxygen stays within its own tetrahedron of cations, in bulk ZrO₂ that is strained across its polar axis, changing the biaxial strain", "The 180° wall on (010), with the tetragonal pattern reversed and the polar layers in register, which is locally Pbca, moving so that each oxygen stays within its own tetrahedron of cations, in bulk ZrO₂ that is strained across its polar axis, changing the strain along a", "The 180° wall on (010), with the tetragonal pattern reversed and the polar layers in register, which is locally Pbca, moving so that each oxygen stays within its own tetrahedron of cations, in bulk ZrO₂ that is strained across its polar axis, changing the strain along b", "The 180° wall on (010), with the tetragonal pattern reversed and the polar layers in register, which is locally Pbca, moving so that each oxygen stays within its own tetrahedron of cations, in crystals of the fluorite family on their own lattices, changing the crystal"], "lab_check": "No measured wall energy, barrier or binding energy was found for HfO₂ or ZrO₂, so these values are unchecked. Of the first twelve 180° walls calculated in Hf₀.₅Zr₀.₅O₂, the main method's lowest is the one that is locally Pbca, which is the one that has been imaged (PMC8814215). That is a weak test, since earlier calculations agree. A preprint's line scans find more La at two of HfO₂'s walls than in the domains (arXiv:2603.15041), and our mark, set beforehand, was that La paired with a vacancy binds by over 0.05 eV at more than half of the walls. It does so at four of the six that were calculated, one of them by only 0.07 eV, and the other two give no binding, since the vacancy hops. That too is weak, as it tests only a sign, and our rule for telling a hop was settled after those runs.", "wall_energy_mJ_per_m2": {"r²SCAN+rVV10": -22.6, "r²SCAN": -10.8, "PBEsol": -16.9, "LDA": -25.4, "HSE06": -3.9, "r²SCAN+rVV10 in VASP": -21.6}, "barrier_to_one_step_mJ_per_m2": {"r²SCAN+rVV10": 487.0, "r²SCAN": 470.1, "PBEsol": 457.5, "LDA": 450.1, "HSE06": 447.6, "r²SCAN+rVV10 in VASP": 482.0}, "agreement": "The methods agree on the sign of the wall's energy, and span 85% of the largest value. The methods agree on the sign of the barrier, and span 8% of the largest value.", "frame": "The wall lies in the xy plane, with the domain A above it and B below, and a step moves it upwards, so that B grows. From the non-polar parent, A's cations are shifted against its anions towards +x, and B's towards −x, and at a 90° wall both towards +z as well. A row is a line of atoms along x.", "in_r²SCAN+rVV10": {"single_domain": {"lattice_Å": {"a": 5.271, "b": 5.06, "c": 5.083}, "change_of_polarisation_as_the_wall_passes_by_Berry_phases_µC_per_cm2": 107.4}, "expansion_across_the_wall_pm": -3, "offset_of_A's_cation_lattice_from_B's_along_x_and_y_pm": [-9, 0], "rows_across_the_wall": {"columns": "element, height above the wall (Å), shift along x (Å) from the middle of its four cations in the cubic parent", "rows": ["O -7.6 0.575", "O -7.6 0.578", "O -5.1 0.005", "O -5.1 0.004", "O -2.5 0.608", "O -2.5 0.620", "O 0.0 0.014", "O 0.0 -0.014", "O 2.5 -0.620", "O 2.5 -0.608", "O 5.1 -0.004", "O 5.1 -0.005", "O 7.6 -0.577", "O 7.6 -0.575"]}, "bonds_and_charges": {"about": "An ion's neighbours are the counter-ions within 1.27 times the mean of its three shortest bonds.", "in_a_domain": {"O": {"least_and_most_Bader_charge": [-1.35, -1.34]}, "Zr": {"ions_by_number_of_neighbours": {"7": 4}, "shortest_mean_longest_bond_Å": [2.035, 2.16, 2.253], "least_and_most_Bader_charge": [2.69, 2.69]}}, "within_2.9_Å_of_the_wall": {"O": {"least_and_most_Bader_charge": [-1.35, -1.34]}, "Zr": {"ions_by_number_of_neighbours": {"7": 4}, "shortest_mean_longest_bond_Å": [2.037, 2.158, 2.229], "least_and_most_Bader_charge": [2.69, 2.69]}}, "the_same_at_the_top_of_the_step": {"Zr": {"ions_by_number_of_neighbours": {"7": 2, "8": 2}, "shortest_mean_longest_bond_Å": [2.049, 2.196, 2.57], "least_and_most_Bader_charge": [2.69, 2.71]}, "O": {"least_and_most_Bader_charge": [-1.36, -1.32]}}}, "step": {"wall's_area_in_the_cell_Å2": 26.8, "images'_energies_meV": [0, 48, 293, 634, 814, 547, 216, 554, 814, 635, 303, 71, 0], "share_of_the_step's_dipole_by_formal_charges": [0.0, 0.04, 0.15, 0.27, 0.39, 0.49, 0.49, 0.5, 0.61, 0.73, 0.85, 0.94, 1.0], "furthest_move": "O, by 1.79 Å", "order": "The cell's 2 moving rows go one after another.", "field_that_would_tilt_every_image_below_the_start_to_first_order_MV_per_cm": 26.0}}, "in_r²SCAN": {"lattice_Å": {"a": 5.286, "b": 5.072, "c": 5.097}, "change_of_polarisation_as_the_wall_passes_by_Berry_phases_µC_per_cm2": 103.1}, "in_PBEsol": {"lattice_Å": {"a": 5.256, "b": 5.05, "c": 5.07}, "change_of_polarisation_as_the_wall_passes_by_Berry_phases_µC_per_cm2": 108.8}, "beyond_DFT": {"about": "Single points in a shorter cell, of 60 atoms, on the main method's structures and lattice. The RPA is on r²SCAN's orbitals, at 570 eV with a screening cutoff of 400 eV, and its convergence wasn't tested. r²SCAN's values there differ from its own above by over a fifth, so only the two methods' difference should be read. Our DFT code warned of nothing.", "wall_energy_and_barrier_mJ_per_m2": {"RPA": [-24, 472], "r²SCAN": [-14, 467]}}, "band_edges": {"about": "On the k-mesh, with the potentials lined up in the middles of the domains.", "r²SCAN+rVV10": {"gap_of_a_single_domain_eV": 4.406, "gap_of_the_cell_with_walls_eV": 4.349, "shifts_of_its_valence_and_conduction_edges_eV": [-0.01, -0.06]}, "HSE06": {"gap_of_a_single_domain_eV": 5.532, "gap_of_the_cell_with_walls_eV": 5.479, "shifts_of_its_valence_and_conduction_edges_eV": [-0.01, -0.06]}}, "structure_in_r²SCAN+rVV10": {"about": "The atoms within 5.5 Å of the plane where the domains were joined, in Å.", "cell": [[5.083, 0.0, 0.0], [0.0, 5.271, 0.0], [0.0, 0.0, 55.597]], "atoms": ["O 1.319 1.404 -4.848", "O 3.861 1.232 -4.848", "O 1.319 4.042 -5.248", "O 3.860 3.865 -5.247", "Zr 0.046 2.804 -3.872", "Zr 2.587 -0.168 -3.872", "O 1.911 0.674 -2.136", "O 4.452 1.962 -2.137", "O 1.923 3.312 -2.903", "O 4.464 4.596 -2.903", "Zr 0.019 0.175 -1.166", "Zr 2.560 2.461 -1.165", "O 1.288 1.376 0.219", "O 3.829 1.260 0.218", "O 1.260 3.896 -0.222", "O 3.801 4.012 -0.222", "Zr -0.013 2.811 1.162", "Zr 2.528 -0.175 1.162", "O 0.624 1.960 2.900", "O 3.165 0.675 2.900", "O 0.637 4.597 2.133", "O 3.178 3.309 2.133", "Zr -0.040 0.168 3.869", "Zr 2.501 2.467 3.868", "O 1.229 1.229 5.244", "O 3.770 1.406 5.244", "O 1.228 3.867 4.844", "O 3.769 4.039 4.844"]}, "run_times": ["r²SCAN+rVV10 relaxation of the unit cell in our DFT code, with starts or steps proposed by the learned potential PET-MAD, and its Berry phases (12 atoms): 42 s on 8 vCPUs (AMD EPYC).", "r²SCAN+rVV10 relaxations and elastic bands of a clean wall in our DFT code, with starts or steps proposed by the learned potential PET-MAD (132 atoms): 6,157 s on 16 vCPUs (AMD EPYC).", "r²SCAN+rVV10 relaxations and elastic bands of a clean wall in our DFT code, with starts or steps proposed by the learned potential PET-MAD and a rough term for long-range fields, 2 runs (60 to 132 atoms): 851 to 14,696 s each on 16 vCPUs (AMD EPYC, Intel Xeon).", "r²SCAN+rVV10 single points in our DFT code, with a search for lower electronic states (132 atoms): 1,987 s on 16 vCPUs (Intel Xeon).", "LDA relaxation of the unit cell in our DFT code, with starts or steps proposed by the learned potential PET-MAD, and its Berry phases (12 atoms): 42 s on 8 vCPUs (AMD EPYC).", "LDA single points in our DFT code, with a search for lower electronic states (132 atoms): 492 s on 16 vCPUs (Intel Xeon).", "HSE06 relaxation of the unit cell in our DFT code, with starts or steps proposed by the learned potential PET-MAD (12 atoms): 51 s on 8 vCPUs (AMD EPYC).", "HSE06 single points in our DFT code, with a search for lower electronic states (132 atoms): 105 s on one H100.", "r²SCAN relaxation of the unit cell in our DFT code, with starts or steps proposed by the learned potential PET-MAD, and its Berry phases (12 atoms): 49 s on 8 vCPUs (AMD EPYC).", "r²SCAN relaxations and elastic bands of a clean wall in our DFT code, with starts or steps proposed by the learned potential PET-MAD (132 atoms): 5,483 s on 16 vCPUs (AMD EPYC).", "r²SCAN single points in our DFT code, with a search for lower electronic states (132 atoms): 831 s on 16 vCPUs (AMD EPYC).", "PBEsol relaxation of the unit cell in our DFT code, with starts or steps proposed by the learned potential PET-MAD, and its Berry phases (12 atoms): 51 s on 8 vCPUs (AMD EPYC).", "PBEsol relaxations and elastic bands of a clean wall in our DFT code, with starts or steps proposed by the learned potential PET-MAD (132 atoms): 7,353 s on 16 vCPUs (AMD EPYC).", "PBEsol single points in our DFT code, with a search for lower electronic states (132 atoms): 250 s on 16 vCPUs (AMD EPYC).", "single point with r²SCAN, then the RPA, in our DFT code, 3 runs (60 atoms): 87 to 92 s each on one H200."]}